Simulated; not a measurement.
{"material": "amorphous SiO₂/largely crystalline HfO₂ with an oxide layer of 50% Gd and 50% Nb", "family": "dipole layers between amorphous silica and largely crystalline hafnia", "design": {"dopant": "Nb", "codopant": "Gd", "share": 50}, "added_cations_1e14_per_cm2": {"Gd": 3.63, "Nb": 3.63}, "method": "Learned potentials made this structure. NEP89 quenched the two films, and PET-MAD relaxed them, and then, with every mass set to 25 u, melted the middle of the stack at 5000 K, held it at 3200 K for 4.5 ps, cooled it to 1400 K in 9 ps and then to 100 K, and relaxed it. r²SCAN in VASP at 420 eV (PAW, Γ point, dipole correction) then relaxed it for up to 12 steps, towards 0.12 eV/Å. Atoms tagged 0 stayed where the potentials put them, and those tagged 2 moved as one body. A threshold shift is the vacuum step of a blank, which is the same stack with a layer of HfO₂, less this stack's. The learned potential is poor for open 4f shells, so it melted Y in place of Gd, and only the DFT relaxation tells the two apart. There Gd is trivalent, with its 4f electrons held in the core, so their levels are left out of the gap. Our DFT code has no PAW file of Eu, Gd or Yb with 4f in the core, so VASP calculated these cells. The undoped ones are our DFT code's.", "check_against_measurements": "This method missed its check: for six elements, differences between mean shifts were 0.32 V off, where 0.25 was allowed and predicting no change gives 0.44. That supports a large change's direction, and not its size. The other quantities are unchecked. Measured with Gd alone, in other stacks: about −0.35 V from a cap of unknown dose, though +0.11 V without the gate's silicon overlayer (Caraveo-Frescas et al., Applied Physics Letters, 2012). No measured shift was compared for Nb.", "limits": "There is no silicon channel, gate metal or fixed charge, and the layer was put at the interface by hand. The potentials have no explicit long-range electrostatics. PET-MAD's energies favour large dipoles more than r²SCAN's do, so it probably exaggerates differences between layers. The slab's free faces can set its gap. The melt's height is fixed by an assumed volume for each oxide, which the added thickness mostly repeats.", "note": "This is one small glass. Its step scatters from glass to glass by 0.6 to 1.2 V, depending on the layer, so only the mean of many is a prediction. A state's shares are of its weight inside VASP's PAW spheres, and another division would give other shares.", "zero_of_the_shifts": "The blank only adds HfO₂ to HfO₂, which should shift nothing, yet its vacuum step lies 0.26 ± 0.05 V from that of the stack with no layer, for an unknown cause. So the zero of these shifts is unsure by about that much, and those from the blank were mostly more negative than the measured ones. This layer's mean shift is negative from the blank and positive from the stack with no layer, so the calculation doesn't show which way it moves a threshold.", "threshold_shift_of_all_cells_V": {"mean": -0.213, "standard_error": 0.074, "cells": 127, "mean_from_the_stack_with_no_layer": 0.05}, "r2SCAN": {"vacuum_step_hafnia_less_silica_eV": -0.656, "slab_gap_eV": 3.429, "highest_filled_state_shares": {"O": 0.94, "Si": 0.0, "Hf": 0.06, "Gd": 0.0, "Nb": 0.0}, "lowest_empty_state_shares": {"O": 0.16, "Si": 0.0, "Hf": 0.05, "Gd": 0.0, "Nb": 0.78}, "threshold_shift_V": -0.371, "largest_force_left_eV_per_angstrom": 0.478, "dopants": {"Gd": {"effective_coordination_number": 4.72, "oxygen_bond_angstrom": 2.269, "share_of_its_oxygens_on_Si": 0.67, "share_of_its_oxygens_on_Hf": 0.33}, "Nb": {"effective_coordination_number": 4.53, "oxygen_bond_angstrom": 1.921, "share_of_its_oxygens_on_Si": 0.19, "share_of_its_oxygens_on_Hf": 0.5}}, "Si_O_Si_bridges": 40, "oxygens_on_one_Si": 16, "O_O_bonds": 0}, "structure_from_the_learned_potentials": {"cell_angstrom": [10.5, 10.5, 30.0], "elements": "O Si O Si O O O O O O Si O Si O O O O Si O Si O O O Si O O Si O O O O Si Si Si O O Si O Si O O O O O O O Si Si Si O Si O Si Si O Si O O O O Si O Si Si O O O O O O Si O O Hf O O O O O O O Hf O O Hf O O Hf Hf Hf Hf O O O O O Hf O O O O O Hf O Hf Hf Hf O Hf O Hf Hf O O O Hf O Hf Hf O O O O Hf O O O O O O Hf O O Hf O O Hf O O Hf Hf O O O O O O O Gd O Gd Gd O Nb Gd O O Nb O Nb O O O O O O Nb O", "tags": "100011000101101101011011100110011111000111001110001001111000010000000100112112122211122211122211212112212121122112112112212212222112221121122211111111111111111111111111", "positions_angstrom": [[1.177, 2.426, 10.901], [8.499, 0.38, 6.693], [6.005, 5.307, 8.286], [9.253, 5.872, 7.228], [7.404, 4.95, 12.563], [7.096, 4.01, 10.097], [2.183, 1.842, 8.474], [8.112, 10.235, 8.137], [0.698, 2.908, 6.554], [6.811, 8.763, 9.379], [9.8, 2.844, 7.401], [7.38, 6.708, 10.6], [0.956, 1.582, 9.561], [5.594, 0.103, 7.667], [2.844, 3.813, 12.206], [10.004, 0.296, 12.255], [1.512, 9.627, 8.143], [6.303, 1.184, 11.849], [10.091, 1.973, 8.737], [8.13, 7.812, 9.648], [4.382, 3.757, 9.957], [7.318, 10.379, 5.681], [6.372, 0.727, 10.232], [3.497, 4.658, 10.986], [7.782, 1.374, 12.448], [7.854, 5.862, 6.396], [1.434, 7.113, 6.379], [0.845, 8.639, 11.972], [2.574, 8.126, 10.08], [1.994, 0.681, 6.114], [9.397, 4.352, 7.767], [1.613, 7.719, 13.09], [10.433, 9.7, 11.181], [1.657, 2.748, 12.415], [6.613, 0.442, 15.399], [5.583, 10.499, 12.773], [5.011, 2.874, 6.478], [5.503, 6.865, 6.178], [4.252, 7.87, 6.186], [8.387, 9.679, 13.872], [2.304, 5.247, 10.121], [0.691, 0.082, 10.097], [9.069, 6.907, 8.492], [4.816, 9.271, 5.47], [9.343, 8.648, 10.425], [6.872, 0.206, 18.689], [7.85, 5.148, 11.01], [2.5, 8.381, 8.534], [2.096, 2.129, 6.87], [8.59, 2.023, 6.671], [10.36, 2.867, 14.784], [5.71, 4.23, 5.897], [5.738, 3.947, 9.162], [5.46, 10.279, 14.441], [6.612, 7.41, 16.733], [8.869, 0.595, 13.354], [8.763, 7.069, 14.761], [1.685, 7.072, 7.999], [0.053, 6.23, 6.26], [9.991, 10.393, 6.387], [1.025, 9.971, 6.613], [4.619, 5.592, 11.694], [6.66, 10.376, 8.849], [6.28, 5.552, 6.685], [3.852, 8.416, 7.653], [5.303, 1.534, 5.596], [3.381, 3.003, 6.444], [5.571, 2.79, 8.023], [1.128, 8.597, 5.784], [5.777, 8.644, 14.516], [5.718, 0.02, 6.044], [2.946, 6.941, 5.693], [9.6, 4.166, 15.275], [6.273, 6.33, 20.36], [6.422, 9.14, 22.71], [4.688, 5.056, 20.983], [1.184, 10.494, 20.91], [6.42, 3.893, 22.711], [9.811, 4.951, 18.768], [8.173, 3.567, 24.522], [8.172, 8.818, 24.523], [4.67, 5.008, 23.005], [2.658, 0.094, 18.831], [1.166, 2.43, 19.848], [10.004, 1.422, 20.413], [9.921, 9.141, 22.706], [1.179, 1.125, 24.47], [8.171, 10.256, 22.997], [3.103, 6.185, 20.33], [4.664, 3.754, 18.232], [9.838, 6.28, 20.334], [9.924, 1.167, 22.516], [4.673, 1.125, 24.469], [2.918, 3.894, 22.712], [8.436, 9.635, 17.041], [4.705, 7.349, 19.889], [4.672, 10.255, 22.998], [4.68, 0.102, 20.896], [1.169, 3.565, 24.53], [10.047, 0.112, 18.957], [10.151, 8.212, 19.782], [6.421, 6.417, 22.52], [2.921, 7.671, 24.101], [8.199, 5.158, 20.862], [2.921, 2.418, 24.097], [3.078, 2.006, 15.217], [9.922, 2.421, 24.098], [9.423, 1.517, 14.596], [7.602, 1.193, 17.014], [1.167, 8.818, 24.524], [1.171, 5.006, 23.004], [8.421, 9.285, 19.119], [0.875, 8.908, 17.312], [2.924, 1.171, 22.509], [8.152, 10.408, 20.863], [2.964, 1.29, 20.356], [4.667, 3.565, 24.525], [8.097, 3.836, 18.856], [7.806, 8.57, 15.41], [9.924, 3.89, 22.711], [8.164, 1.128, 24.467], [1.126, 5.52, 20.872], [1.177, 6.378, 24.473], [1.17, 10.257, 22.996], [9.048, 2.452, 17.664], [2.926, 6.421, 22.517], [2.92, 9.146, 22.715], [9.921, 6.417, 22.52], [8.173, 6.377, 24.475], [7.776, 7.514, 19.714], [6.299, 1.2, 20.354], [6.42, 1.168, 22.511], [4.672, 8.815, 24.523], [6.422, 7.669, 24.102], [1.114, 2.579, 15.797], [6.464, 2.636, 17.871], [9.922, 7.673, 24.099], [4.789, 5.186, 16.75], [2.178, 7.81, 19.458], [6.419, 2.42, 24.095], [8.173, 5.007, 23.002], [4.672, 6.374, 24.479], [2.984, 4.785, 18.877], [4.178, 3.433, 14.522], [5.582, 2.589, 12.168], [0.97, 6.288, 12.694], [1.287, 5.878, 16.742], [2.19, 1.621, 13.42], [0.81, 6.57, 10.419], [1.101, 8.055, 14.608], [5.109, 7.466, 12.459], [9.492, 5.462, 13.556], [6.845, 3.337, 14.717], [5.743, 3.975, 13.565], [1.186, 3.83, 17.816], [0.347, 3.352, 13.249], [5.476, 6.014, 14.188], [1.265, 9.347, 19.161], [3.542, 7.751, 16.318], [1.689, 7.572, 16.314], [4.628, 2.417, 19.88], [6.393, 4.94, 18.891], [9.458, 5.281, 11.06], [3.193, 7.879, 13.071], [4.062, 0.284, 15.035], [8.156, 2.443, 20.295], [5.141, 6.734, 15.922], [3.306, 2.719, 17.187]]}, "structure_after_r2SCAN": {"cell_angstrom": [10.5, 10.5, 30.0], "elements": "O Si O Si O O O O O O Si O Si O O O O Si O Si O O O Si O O Si O O O O Si Si Si O O Si O Si O O O O O O O Si Si Si O Si O Si Si O Si O O O O Si O Si Si O O O O O O Si O O Hf O O O O O O O Hf O O Hf O O Hf Hf Hf Hf O O O O O Hf O O O O O Hf O Hf Hf Hf O Hf O Hf Hf O O O Hf O Hf Hf O O O O Hf O O O O O O Hf O O Hf O O Hf O O Hf Hf O O O O O O O Gd O Gd Gd O Nb Gd O O Nb O Nb O O O O O O Nb O", "tags": "100011000101101101011011100110011111000111001110001001111000010000000100112112122211122211122211212112212121122112112112212212222112221121122211111111111111111111111111", "positions_angstrom": [[1.185, 2.468, 10.846], [8.499, 0.38, 6.693], [6.005, 5.307, 8.286], [9.253, 5.872, 7.228], [7.494, 4.809, 12.58], [7.095, 3.986, 10.084], [2.183, 1.842, 8.474], [8.112, 10.235, 8.137], [0.698, 2.908, 6.554], [6.8, 8.767, 9.425], [9.8, 2.844, 7.401], [7.408, 6.658, 10.604], [0.956, 1.587, 9.546], [5.594, 0.103, 7.667], [2.809, 3.922, 12.175], [10.036, 0.199, 12.3], [1.512, 9.627, 8.143], [6.229, 1.19, 11.744], [10.091, 1.973, 8.737], [8.12, 7.792, 9.66], [4.363, 3.675, 9.926], [7.318, 10.379, 5.681], [6.298, 0.784, 10.139], [3.417, 4.648, 10.833], [7.75, 1.241, 12.255], [7.854, 5.862, 6.396], [1.434, 7.113, 6.379], [0.867, 8.549, 11.815], [2.748, 8.112, 10.066], [1.994, 0.681, 6.114], [9.397, 4.352, 7.767], [1.562, 7.698, 13.048], [10.438, 9.67, 11.149], [1.678, 2.775, 12.343], [6.369, 0.547, 15.03], [5.398, 10.495, 12.537], [5.011, 2.874, 6.478], [5.503, 6.865, 6.178], [4.252, 7.87, 6.186], [8.195, 9.518, 13.624], [2.169, 5.096, 9.944], [0.691, 0.094, 10.101], [9.069, 6.907, 8.492], [4.816, 9.271, 5.47], [9.314, 8.665, 10.396], [6.483, 0.272, 18.177], [7.871, 5.084, 11.024], [2.5, 8.381, 8.534], [2.096, 2.129, 6.87], [8.59, 2.023, 6.671], [10.299, 2.605, 14.655], [5.71, 4.23, 5.897], [5.738, 3.947, 9.162], [5.273, 10.199, 14.185], [6.354, 7.338, 16.436], [8.748, 0.443, 13.228], [8.718, 6.95, 14.768], [1.685, 7.072, 7.999], [0.053, 6.23, 6.26], [9.991, 10.393, 6.387], [1.025, 9.971, 6.613], [4.487, 5.762, 11.282], [6.66, 10.376, 8.849], [6.28, 5.552, 6.685], [3.852, 8.416, 7.653], [5.303, 1.534, 5.596], [3.381, 3.003, 6.444], [5.571, 2.79, 8.023], [1.128, 8.597, 5.784], [5.669, 8.584, 14.206], [5.718, 0.02, 6.044], [2.946, 6.941, 5.693], [9.689, 3.916, 15.34], [5.77, 6.519, 19.83], [5.951, 9.254, 22.131], [4.189, 5.2, 20.37], [0.754, 10.602, 20.349], [5.948, 4.007, 22.133], [9.298, 5.112, 18.278], [7.701, 3.681, 23.944], [7.701, 8.933, 23.944], [4.199, 5.122, 22.426], [2.295, 0.139, 18.305], [0.741, 2.523, 19.36], [9.527, 1.569, 19.818], [9.449, 9.255, 22.128], [0.707, 1.239, 23.891], [7.699, 10.37, 22.418], [2.593, 6.328, 19.731], [4.23, 3.918, 17.953], [9.342, 6.422, 19.819], [9.453, 1.281, 21.937], [4.201, 1.239, 23.89], [2.447, 4.008, 22.133], [8.078, 9.706, 16.648], [4.193, 7.552, 19.437], [4.201, 10.369, 22.419], [4.242, 0.199, 20.333], [0.698, 3.679, 23.951], [9.614, 0.167, 18.459], [9.769, 8.305, 19.319], [5.95, 6.532, 21.942], [2.449, 7.785, 23.523], [7.715, 5.246, 20.333], [2.449, 2.532, 23.518], [2.994, 1.783, 15.11], [9.45, 2.535, 23.519], [9.194, 1.394, 14.496], [7.304, 1.342, 16.628], [0.695, 8.932, 23.945], [0.7, 5.12, 22.426], [8.0, 9.37, 18.682], [0.381, 9.206, 16.738], [2.452, 1.285, 21.931], [7.708, 10.512, 20.331], [2.54, 1.376, 19.821], [4.196, 3.679, 23.947], [7.626, 3.972, 18.558], [7.629, 8.435, 15.181], [9.453, 4.004, 22.132], [7.693, 1.242, 23.888], [0.661, 5.692, 20.305], [0.706, 6.492, 23.895], [0.698, 10.371, 22.418], [8.79, 2.474, 17.607], [2.454, 6.535, 21.939], [2.448, 9.26, 22.136], [9.449, 6.531, 21.941], [7.702, 6.491, 23.897], [7.394, 7.591, 19.296], [5.861, 1.335, 19.787], [5.948, 1.282, 21.932], [4.201, 8.929, 23.944], [5.951, 7.783, 23.523], [1.008, 2.183, 15.631], [6.155, 2.685, 17.669], [9.45, 7.787, 23.52], [4.413, 5.181, 16.314], [1.682, 7.733, 18.387], [5.948, 2.534, 23.516], [7.702, 5.121, 22.424], [4.2, 6.488, 23.901], [2.497, 4.888, 18.357], [4.245, 3.146, 14.438], [5.636, 2.629, 12.135], [0.94, 6.247, 12.66], [0.919, 5.878, 16.246], [2.248, 1.594, 13.236], [0.734, 6.499, 10.38], [0.992, 8.184, 14.473], [4.912, 7.638, 11.967], [9.561, 5.376, 13.616], [6.918, 3.27, 14.908], [5.8, 3.89, 13.668], [0.535, 3.895, 17.357], [0.294, 3.214, 13.185], [5.382, 5.921, 13.826], [0.801, 9.484, 18.551], [3.324, 7.788, 16.008], [1.461, 7.614, 16.253], [4.197, 2.564, 19.542], [5.961, 5.108, 18.409], [9.476, 5.198, 11.016], [3.143, 7.819, 13.028], [3.859, 0.029, 14.85], [7.665, 2.563, 19.985], [4.871, 6.745, 15.514], [3.197, 2.595, 16.955]]}, "run_times": ["melt and quench of 2 cells with the learned potential PET-MAD, 64 runs (168 atoms): 2,176 to 6,065 s each on 4 vCPUs (AMD EPYC, Intel Xeon).", "r²SCAN relaxation in VASP, 128 runs (168 atoms): 936 to 8,833 s each on 16 vCPUs (AMD EPYC, Intel Xeon).", "HSE06 single point in VASP, 4 runs (168 atoms): 1,689 to 2,091 s each on 16 vCPUs (AMD EPYC)."]}